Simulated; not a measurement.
{"formula": "Ni0.75Mg0.25Ta2O6", "space_group": "P4_2/mnm", "property": "random alloy", "of": {"alloy": "Ni1-xMgxTa2O6", "x": 0.25}, "method": {"name": "r²SCAN+U (U = 2.4 eV on Ni) on a special quasirandom cell of 108 atoms, at 0 K and without the entropy of mixing; the gap is HSE06's without spin–orbit coupling, from that cell's highest filled level to its lowest empty one", "program": "The DFT code, and icet 4.0 for the arrangement", "known_error": "In our tests on 44 magnetic insulators of 3d metals, HSE06 missed the measured gap, mostly an edge of absorption, by 0.7 eV on average, and was usually too wide."}, "notes": ["The gap is that of one small arrangement, whose outermost levels may lie on a few atoms, so it can differ in a larger cell.", "In our tests two codes' mixing energies differed by up to 1.3 meV per atom, which here would be 0.06 eV in the interaction parameter.", "r²SCAN+U can choose the wrong magnetic order for an end member, or give one to a crystal that really has none.", "The cell holds only 3 Mg atoms, so it is a rough stand-in for a random alloy.", "The distances are means over each shared site's 6 nearest atoms."], "values": {"band_gap_eV": 4.42, "mixing_energy_meV_per_atom": 0.0, "interaction_parameter_eV_per_shared_site": 0.0, "formation_energy_eV_per_atom": -2.904, "net_spin_moment_μB_per_atom": null, "mean_sizes_of_spin_moments_in_atomic_spheres_μB": {"Ni": 1.71}, "density_g_per_cm3": 8.26, "volume_Å3_per_atom": 11.34, "volume_above_vegards_law_percent": 0.0, "mean_nearest_neighbour_distances_Å": {"Ni–O": 2.09, "Mg–O": 2.09}}, "structure": {"cell": {"a": 4.728, "c": 9.133}, "sites": [[{"Ni": 0.75, "Mg": 0.25}, "2a", 0, 0, 0], ["Ta", "4e", 0, 0, 0.3316], ["O", "4f", 0.3101, 0.3101, 0], ["O", "8j", 0.2973, 0.2973, 0.3252]], "relaxed_in": "r²SCAN+U", "starting_structure": "one between the relaxed NiTa2O6 and MgTa2O6, both begun in the structure of NiTa2O6, which is a measured one from the Crystallography Open Database"}, "ground_state": {"method": "r²SCAN+U", "program": "dft", "energy_above_hull_meV_per_atom": 0}, "notes_on_the_results": {"notes": ["The cell's spins were started in the antiferromagnetic order that was found for NiTa2O6. No other start was tried, so a lower state may exist, and a real alloy's spins may be disordered. The mixing energy is taken from each end member's own lowest state, which for MgTa2O6 has no moments.", "The cell's net moment of 0.02 μB per atom doesn't count as a value, since it depends on how this one arrangement shares the atoms between the two directions of spin.", "The structure is the supercell's average, in NiTa2O6's symmetry, and the atoms lie up to 0.03 Å from its sites. A learned potential took the relaxation's first steps, and DFT finished it.", "The formation energy is relative to Ni's fitted energy, hcp Mg, bcc Ta and O₂'s fitted energy.", "The MgTa₂O₆ on the hull lies 6 meV per atom below a measured form, which is in space group P4_2/mnm (COD 2002433)."]}, "run_times": {"this_property": ["r²SCAN+U single point, 9 runs: from 7 s (18 atoms, 75 k-points, light settings) to 1.9 min (18 atoms, 192 k-points, spin-polarised) on 4 vCPUs, summing to 4.7 min.", "r²SCAN+U single point (36 atoms, 32 k-points, spin-polarised, light settings): 9 s on 16 vCPUs (AMD EPYC).", "r²SCAN+U single point (36 atoms, 96 k-points, spin-polarised): 4 s on one H100 GPU.", "r²SCAN+U relaxation (18 atoms, 75 k-points, spin-polarised, 5 steps): 24 s on 4 vCPUs (Intel Xeon Platinum 8259CL).", "r²SCAN+U single point with band energies, 2 runs (36 atoms, 96 k-points, spin-polarised): 5 s (bands at 15 k-points) and 6 s (bands at 54 k-points) on one H100 GPU.", "r²SCAN+U single point with band energies (36 atoms, 24 k-points, bands at 13 k-points, spin-polarised): 29 s on 16 vCPUs (AMD EPYC).", "r²SCAN+U+SOC single point with band energies (36 atoms, 24 k-points, bands at 13 k-points): 19 s on one H100 GPU.", "The learned potential PET-MAD, first guess at the structure, which DFT may not use (18 atoms): 14 s on 4 vCPUs (AMD EPYC).", "r²SCAN single point, 2 runs (18 atoms): 10 s (75 k-points, spin-polarised) and 14 s (192 k-points) on 4 vCPUs (AMD EPYC).", "r²SCAN relaxation (18 atoms, 75 k-points, 6 steps): 13 s on 4 vCPUs (AMD EPYC).", "r²SCAN single point with band energies (18 atoms, 192 k-points, bands at 59 k-points): 8 s on 16 vCPUs (AMD EPYC).", "r²SCAN single point with band energies, 2 runs (18 atoms, 192 k-points): 12 s (bands at 10 k-points) and 12 s (bands at 7 k-points) on 4 vCPUs (AMD EPYC).", "The learned potential PET-OMat, relaxations of the shaken end members, with the choice of their supercell (108 atoms): 64 s on 4 vCPUs (AMD EPYC).", "icet and the learned potential PET-OMat, search for a special quasirandom structure, and its relaxation to start DFT from (108 atoms): 51 s on 4 vCPUs (AMD EPYC).", "r²SCAN+U relaxation (108 atoms, 12 k-points, spin-polarised, 5 steps): 3.7 min on 16 vCPUs (AMD EPYC).", "r²SCAN+U single point (108 atoms, 45 k-points, spin-polarised): 5.5 min on 16 vCPUs (AMD EPYC).", "r²SCAN+U single point with band energies, 3 runs (108 atoms, 45 k-points, spin-polarised): from 8.3 min (bands at 15 k-points) to 11 min (bands at 44 k-points) on 16 vCPUs (AMD EPYC), summing to 29 min.", "HSE06 single point with band energies (108 atoms, 8 k-points, bands at 2 k-points, spin-polarised): 8.8 min on 32 vCPUs (AMD EPYC).", "Together these used 16 vCPU-hours and 34 s of an H100.", "Of these, the runs added for a random alloy's supercell (methods run: r²SCAN+U, a learned potential, r²SCAN, HSE06) used 15 vCPU-hours and 15 s of an H100.", "A calculation may also rest on runs that weren't added for it.", "Its runs, timed or not, include those on its pure end members."]}}